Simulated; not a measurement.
{"series": "The stacking fault on (0 0 1), with a shift of 1/4[1 1 0] in C54 crystals", "what_changes": "the crystal", "about": "These values are gathered from the members' own records, and the series may have further members that aren't given here. A pair of members is compared in the methods that have both. The methods disagree on it if two put it in opposite orders, each by more than any stated margin, and it's otherwise too close to tell if one is within that margin. Signs are counted likewise. A percentage is null where the mean size is within the margin. Agreement between methods doesn't show that they're right.", "quantities": [{"quantity": "the fault's energy, in mJ/m²", "methods_and_checks": ["r²SCAN relaxed a member in the DFT code, with plane waves and PAW, and any other functional is a single point on that structure, scaled to its own volume but for HSE06 and TASK. This method missed its check against measurements. On 15 faults in eight ordered metals the median error was 41% (57 mJ/m²), 13 were too high, seven of them twofold or more, and only 52 of 75 pairs were in the right order."], "members": [{"member": "TiSi2", "r2SCAN": 186.0, "PBEsol": 183.0, "RPBE": 164.0, "LDA": 197.0}, {"member": "TiGe2", "r2SCAN": 197.0, "PBEsol": 188.0, "RPBE": 162.0, "LDA": 205.0}], "agreement": {"margin": 2.0, "all methods": {"on_each_member's_sign": {"agree": 2, "disagree": 0}, "on_each_pair's_order": {"agree": 0, "disagree": 0, "too_close_to_tell": 1}}, "PBEsol against r2SCAN": {"on_each_member's_sign": {"agree": 2, "disagree": 0}, "on_each_pair's_order": {"agree": 1, "disagree": 0}, "mean_difference": -6.0, "mean_absolute_difference_as_percent_of_the_mean_size": 3.1, "mean_absolute_difference_in_changes_between_members_as_percent_of_their_mean_size": 54.5}, "RPBE against r2SCAN": {"on_each_member's_sign": {"agree": 2, "disagree": 0}, "on_each_pair's_order": {"agree": 0, "disagree": 0, "too_close_to_tell": 1}, "mean_difference": -28.5, "mean_absolute_difference_as_percent_of_the_mean_size": 14.9, "mean_absolute_difference_in_changes_between_members_as_percent_of_their_mean_size": 118.2}, "LDA against r2SCAN": {"on_each_member's_sign": {"agree": 2, "disagree": 0}, "on_each_pair's_order": {"agree": 1, "disagree": 0}, "mean_difference": 9.5, "mean_absolute_difference_as_percent_of_the_mean_size": 5.0, "mean_absolute_difference_in_changes_between_members_as_percent_of_their_mean_size": 27.3}}}]}